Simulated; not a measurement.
{"formula": "Dy", "space_group": "P6_3/mmc", "property": "relaxed structure and ground state", "method": {"name": "r²SCAN+D3", "program": "our DFT code", "in_general": "The crystal is relaxed with density functional theory in our DFT code, a plane-wave PAW code, using r²SCAN+D3, with spin. That is r²SCAN, a meta-GGA functional, with the D3(BJ) correction for dispersion forces. DFT starts from a learned potential's guess (PET-MAD or PET-OMat) where that lies near the starting structure, and from the starting structure too where the guess goes far. A few collinear magnetic orders are tried wherever a moment survives, and the relaxation keeps the starting symmetry unless such an order lowers it. All this is at 0 K, for perfectly ordered crystals, without zero-point energy, spin–orbit coupling or a Hubbard U. D3 adds an attraction between pairs of atoms, whose strength goes by their elements and their numbers of neighbours. It is used with Becke–Johnson damping and without its three-body term. D4 has one, but its pair terms differ too, since they depend on charges and have other fitted numbers. In the binding between layers, chains or molecules, that difference outweighed the triples in about half of 38 crystals that we compared. For some elements the pairs' strength can change abruptly with the number of neighbours, which put steps of up to 75 meV per atom in the energies of their measured crystals as we scaled the cells. Such steps turned up with Cr, Mn, Fe, Co, Ni, Ge, Mo, Tc, Ru, Pd, In, Sn, W, Re, Tl and Pb, though seldom with some of them.", "caveats": ["Holding 4f in the core leaves false steps in formation energy. Beyond La's own error against measurement, our sesquioxides in plain r²SCAN are bound too weakly by 0.4 eV for each Pr, 0.25 for Nd and 0.1 for Sm, and too strongly by up to 0.1 for Tb to Er and 0.2 for Tm.", "The steps are smaller in alloys. The energy above competing phases mostly cancels these steps. A frozen 4f shell overstates the lanthanides' contraction. In our r²SCAN tests against measured cells, insulators' volumes were typically 2% too large with Pr or Nd and 1 to 2% too small with Dy to Tm, against 0.5% too large with Y, La or Lu.", "Our PAW files hold the 4f electrons of Dy in the core, as those of a trivalent ion, so its 4f moments and levels are left out unless a method treats that shell by name."]}, "notes": ["Dy is calculated as trivalent, with its 4f electrons held in the core, so their moment and levels are left out. Its PAW file is pslibrary's, regenerated by Quantum ESPRESSO 7.5's atomic code with an added f projector that was set by agreement with VASP.", "Holding 4f in the core leaves false steps in formation energy. Beyond La's own error against measurement, our sesquioxides in plain r²SCAN are bound too weakly by 0.4 eV for each Pr, 0.25 for Nd and 0.1 for Sm, and too strongly by up to 0.1 for Tb to Er and 0.2 for Tm. Gd's and Lu's, with 4f in the valence, are 0.15 and 0.2 too weak on that scale. The steps are smaller in alloys. The energy above competing phases mostly cancels these steps. A frozen 4f shell overstates the lanthanides' contraction. In our r²SCAN tests against measured cells, insulators' volumes were typically 2% too large with Pr or Nd and 1 to 2% too small with Dy to Tm, against 0.5% too large with Y, La or Lu."], "structure": {"cell": {"a": 3.574, "c": 5.702}, "sites": [["Dy", "2c", "1/3", "2/3", 0.25]], "relaxed_in": "r²SCAN+D3", "starting_structure": "a measured one from the Crystallography Open Database", "before_relaxation": {"space_group": "P6_3/mmc", "cell": {"a": 3.59, "c": 5.647}, "sites": [["Dy", "2c", "1/3", "2/3", 0.25]]}}, "values": {"volume_Å3_per_atom": 31.53, "density_g_per_cm3": 8.56, "formation_energy_eV_per_atom": 0.0, "band_gap_eV": 0.0, "magnetic_order_without_4f_moments": "ferromagnetic", "net_spin_moment_without_4f_moments_μB_per_formula_unit": 0.59, "largest_atomic_spin_moment_without_4f_moments_μB": 0.34}, "measured": ["Measured at an unlisted temperature: a = 3.590 Å and c = 5.647 Å (Spedding et al., Acta Crystallographica, 1956; COD 9010993). The relaxed volume is 0.1% larger."], "notes_on_the_results": {"notes": ["Relaxed Dy: space group P6_3/mmc, 2 atoms in the primitive cell, 31.53 Å³ per atom, 8.56 g/cm³", "Neighbours: Dy has 12 Dy (6 at 3.52 and 6 at 3.57 Å) [anticuboctahedron].", "Formation energy: 0.000 eV per atom, from hcp Dy (space group P6_3/mmc, with weak ferromagnetic 5d moments in r²SCAN+D3).", "Magnetism: undecided, since the lowest states are too close to rank with confidence. One has opposed spins and no net moment, and the results here are for another, which is ferromagnetic, with a net moment of 0.59 μB per formula unit (μ₀M = 0.217 T). The moments within atomic spheres, whose radii are about 0.4 of each atom's shortest bond and so grow with it, are Dy 0.34 μB. DFT often gives a metal weak moments that the real one lacks, so these may not be real. Dy's 4f moment is left out, since its 4f electrons are held in the core.", "No state is clearly lower than this one, of those found from seven collinear starts. On the structure relaxed from parallel spins, rougher runs with fewer k-points give the states these energies in meV per Dy, by the share of Dy–Dy pairs that are opposed: parallel, 0; half at 3.52 Å (0.2 μB on Dy), +0.8; no moments, +21. With each relaxed and with the full k-points, the best other state lies 0.2 meV per Dy lower. That is within these runs' error, and here parallel spins are shown.", "Band gap (r²SCAN+D3): none, so it is a metal. The density of states at the Fermi level, averaged over about 0.1 eV, is 0.87 per eV per atom. Its spin polarisation is 1%, in favour of the majority spin."]}, "run_times": {"this_calculation": ["Our DFT code, r²SCAN+D3 single point, 13 runs: from 1 s (2 atoms, 1,152 k-points, light settings) to 52 s (4 atoms, 576 k-points, spin-polarised, light settings) on 4 vCPUs (AMD EPYC), summing to 4.6 min.", "Our DFT code, r²SCAN+D3 relaxation, 3 runs (2 atoms, 4 steps): from 10 s (1,764 k-points) to 43 s (1,764 k-points, spin-polarised) on 4 vCPUs (AMD EPYC), summing to 77 s.", "Our DFT code, r²SCAN+D3 relaxation, 6 runs (spin-polarised): from 10 s (2 atoms, 4,332 k-points, 3 steps) to 54 s (4 atoms, 2,166 k-points, 5 steps) on 16 vCPUs, summing to 2.5 min.", "Our DFT code, r²SCAN+D3 single point with band energies (2 atoms, 4,332 k-points, bands at 259 k-points, spin-polarised): 21 s on 4 vCPUs (AMD EPYC).", "s-dftd3, D3 dispersion energies at several volumes (2 atoms): 1 s on 4 vCPUs (AMD EPYC).", "Together these used 65 vCPU-minutes."]}}